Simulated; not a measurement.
{"reaction": "Ba(dmap)2 + H2O → Ba(OH)(dmap) + Hdmap", "what": "Exchange of dmap in bis(1-dimethylamino-2-propoxo)barium with H2O, in the gas", "ligands": {"dmap": "1-dimethylamino-2-propoxo", "OH": "hydroxo"}, "about": "Each species is calculated as one uncharged molecule in vacuum, in its lowest form found, whatever its form in a real solid, liquid or vapour. Molecules are chosen to fill series, and some have never been made.", "series": ["Exchange of dmap in M(dmap)2 with H2O, in the gas", "Exchange of X in BaX2 with H2O, in the gas"], "method": {"program": "The DFT code, in Gaussian basis sets, with all electrons and scalar relativity (X2C).", "structures": "Shapes, conformers and spins were searched with the learned potential OrbMol-v2. The lowest few of each spin were then relaxed in PBE0-D3(BJ), which also gave the harmonic vibrations. That used x2c-TZVPPall on C and H, and the energies' basis on other atoms.", "energies": "Single points on those structures, each with a search for lower electronic states, in x2c-TZVPPall (quadruple zeta from K on) with added diffuse functions, and with no counterpoise correction. Open shells are unrestricted, and so is a singlet where that lowers it. Each species has the spin that is lowest in ωB97M-V, which is the main method. ωB97M(2) is a double hybrid.", "CCSD(T)": "On restricted Hartree–Fock orbitals, in x2c-TZVPPall, plus MP2's change on going to x2c-QZVPPall with added diffuse functions. Hf to Hg instead have cc-pwCVTZ-PP and cc-pwCVQZ-PP, with core potentials. The valence is correlated, with any shells just under it, and the rest is frozen. It isn't extrapolated to a complete basis.", "thermal_terms": "An ideal gas at 1 bar, of rigid rotors with PBE0-D3(BJ)'s unscaled harmonic vibrations. The entropy of modes under about 100 cm⁻¹ is damped by Grimme's formula. Only one conformer counts, so entropies and free energies of floppy molecules are rough. All the methods share these terms, and the spin–orbit shift.", "charges_and_bond_orders": "Intrinsic charges and spin populations come from the DFT code's own form of intrinsic atomic orbitals, and bond orders are Wiberg–Mayer indices in similar orbitals.", "spin_orbit_coupling": "Its shift is that of self-consistent two-component PBE0, in a triple-zeta basis with spin–orbit core potentials on heavy atoms. A light degenerate radical has its first-order lowering instead, and a free F, Cl or Br atom has its hydride's shift plus that lowering (an atom's from the DFT code's built-in PBE atom)."}, "check_against_measurements": "This reaction counts as unchecked, as the check had too few cases like it. On 30 measured exchange enthalpies (nearly all the mean, per ligand, of replacing all of a centre's halides, methyls or hydrides with HF or water), ωB97M-V is off by a mean of 5 kJ/mol (11%), and passes the marks that were set beforehand.", "check_of_the_search": "Of 139 random reactions that were searched again, with 2.5 times the effort and other random starts, 0 of 263 species and 2 of 32 saddles came out over 4 kJ/mol lower. The largest fall in a barrier was 41 kJ/mol (13%). The reaction enthalpies moved by a mean of 0.1 kJ/mol (0.04%). That leaves out 1 whose repeat hadn't ended.", "products_less_reactants": {"enthalpy_at_298_K_kJ_per_mol": {"ωB97M-V": 41.1, "PBE0-D3(BJ)": 40.2, "r²SCAN-D4": 40.0, "ωB97M(2)": 42.1, "CCSD(T)": 44.7}, "agreement": "The 5 values agree on its sign. They span 5 kJ/mol, or 12% of ωB97M-V's.", "its_parts_kJ_per_mol": {"ωB97M-V electronic energy": 39.2, "spin–orbit shift": 0.1, "PBE0-D3(BJ) zero-point energy": 5.5, "heating to 298 K": -3.7}, "PBE0-D3(BJ)_entropy_at_298_K_J_per_mol_K": 63, "ωB97M-V_Gibbs_energy_at_1_bar_kJ_per_mol": {"298 K": 22, "500 K": 8, "700 K": -7}, "D3(BJ)_dispersion's_part_of_PBE0's_value_kJ_per_mol": 20.1}, "barrier": {"path": "One step, in the reactant's spin, in which one molecule of the co-reactant binds to the centre, and passes a hydrogen to the leaving ligand's donor atom. No other mechanism was searched, and one may be faster. Any complex of the two reactants isn't calculated here. Where a Lewis acid meets a base such as NH3 or H2O, the barrier from their complex can be higher by 100 kJ/mol or more.", "search": "It's the lowest found in 24 tries with the learned potential OrbMol-v2, refined in PBE0-D3(BJ). Only the potential's own saddle, which lies close by, was followed downhill to both sides.", "check_against_measurements": "This kind of step is unchecked, as the check had no such case. A check on 9 measured activation energies (of β-hydride elimination from alkyls of B, Al and Ga, and of the decay of SiH4, Si2H6 and GeH4) missed its marks, as only 5 gave a saddle in PBE0. With ωB97M-V added for such saddles, 9 of the same cases give one, and ωB97M-V is off by a mean of 10 kJ/mol (6.3%), and most on Si2H6, whose saddle lies under its products. Its changes between like molecules are 83% off, and too few are clear for a verdict.", "notes": ["The saddle lies below the separate reactants, which first bind to each other.", "In enthalpy the saddle lies below the separate products, so parting those takes more than this barrier."], "from_the_separate_reactants_to_the_saddle_without_tunnelling": {"enthalpy_at_298_K_kJ_per_mol": {"ωB97M-V": -75.9, "PBE0-D3(BJ)": -74.4, "r²SCAN-D4": -77.2, "ωB97M(2)": -73.9, "CCSD(T)": -74.2}, "agreement": "The 5 values agree on its sign. They span 3 kJ/mol, or 4% of ωB97M-V's.", "its_parts_kJ_per_mol": {"ωB97M-V electronic energy": -71.0, "spin–orbit shift": 0.2, "PBE0-D3(BJ) zero-point energy": -0.5, "heating to 298 K": -4.7}, "PBE0-D3(BJ)_entropy_at_298_K_J_per_mol_K": -147, "ωB97M-V_Gibbs_energy_at_1_bar_kJ_per_mol": {"298 K": -32, "500 K": -1, "700 K": 29}, "D3(BJ)_dispersion's_part_of_PBE0's_value_kJ_per_mol": -7.8}, "saddle_in_PBE0-D3(BJ)": {"imaginary_wavenumber_cm⁻¹": 326, "breaking": [{"bond": "O–H", "length_Å": 1.255, "order": 0.4}, {"bond": "Ba–O", "length_Å": 2.65, "order": 0.12}], "forming": [{"bond": "O–H", "length_Å": 1.157, "order": 0.46}, {"bond": "Ba–O", "length_Å": 2.603, "order": 0.13}], "moving_hydrogen's_intrinsic_charge_e": 0.35, "centre's_intrinsic_charge_e": 1.88, "atoms_Å": "Ba 0.000 0.000 0.000; O 0.666 -1.830 -1.323; C 0.656 -3.164 -1.005; C 1.993 -3.839 -1.292; C 0.310 -3.363 0.476; N -0.852 -2.583 0.903; C -1.019 -2.671 2.343; C -2.058 -2.995 0.214; H -0.103 -3.710 -1.603; H 1.979 -4.907 -1.055; H 2.241 -3.722 -2.347; H 2.784 -3.364 -0.703; H 0.155 -4.433 0.701; H 1.158 -3.017 1.077; H -0.123 -2.290 2.833; H -1.201 -3.706 2.674; H -1.869 -2.060 2.657; H -2.296 -4.056 0.391; H -2.905 -2.401 0.567; H -1.947 -2.847 -0.860; O 1.414 -0.357 2.213; C 2.773 -0.053 2.260; C 3.505 -1.044 3.149; C 3.381 -0.084 0.861; N 2.736 0.815 -0.093; C 3.225 0.543 -1.435; C 2.927 2.211 0.259; H 2.918 0.952 2.687; H 3.389 -2.057 2.755; H 3.079 -1.022 4.153; H 4.572 -0.819 3.219; H 4.461 0.135 0.917; H 3.270 -1.100 0.471; H 4.314 0.686 -1.515; H 2.973 -0.482 -1.712; H 2.747 1.219 -2.148; H 3.994 2.474 0.336; H 2.480 2.845 -0.509; H 2.438 2.435 1.206; O -0.168 1.415 2.178; H 0.716 0.550 2.388; H -0.492 1.809 2.985"}}, "rates": {"method": "Transition-state theory for this one path, with no tunnelling or recrossing, for a free precursor molecule in 100 Pa of the co-reactant. It's capped where the step or its reverse would outrun the collisions of hard spheres 5 Å across. Where the two bind by over about 90 kJ/mol, most of the precursor can be held as their complex, and reacts more slowly than this. It's the forward rate alone, in the high-pressure limit, so a small molecule at a reactor's pressure can be far slower, and a surface far faster. The rates aren't checked against measurements, and an error of 10 kJ/mol changes one 8-fold at 300 °C. The methods share their entropies, whose error can be tenfold too, and isn't in the spread.", "200 °C": {"log10_of_the_rate_per_s": {"ωB97M-V": 5.6, "PBE0-D3(BJ)": 5.7, "r²SCAN-D4": 5.7, "ωB97M(2)": 5.5, "CCSD(T)": 5.2}, "spread_across_methods_in_powers_of_ten": 0.5, "in_ωB97M-V": {"set_by": "the products' parting", "ΔH_kJ_per_mol": 40, "log10_of_the_prefactor_of_exp(−ΔH/RT)_per_s": 10.0}}, "300 °C": {"log10_of_the_rate_per_s": {"ωB97M-V": 6.4, "PBE0-D3(BJ)": 6.5, "r²SCAN-D4": 6.5, "ωB97M(2)": 6.3, "CCSD(T)": 6.0}, "spread_across_methods_in_powers_of_ten": 0.4, "in_ωB97M-V": {"set_by": "the products' parting", "ΔH_kJ_per_mol": 40, "log10_of_the_prefactor_of_exp(−ΔH/RT)_per_s": 10.0}}, "400 °C": {"log10_of_the_rate_per_s": {"ωB97M-V": 6.9, "PBE0-D3(BJ)": 6.9, "r²SCAN-D4": 6.9, "ωB97M(2)": 6.9, "CCSD(T)": 6.7}, "spread_across_methods_in_powers_of_ten": 0.2, "at the cap that the reactants' meeting sets": ["ωB97M-V", "PBE0-D3(BJ)", "r²SCAN-D4"]}}, "species": [{"species": "Ba(dmap)2", "name": "bis(1-dimethylamino-2-propoxo)barium", "formula": "C10H24BaN2O2", "spin": "singlet", "starts_relaxed": {"by the learned potential": 32, "by DFT, until clearly higher": 3}, "in_PBE0-D3(BJ)": {"bonds_to_the_centre": [{"ligand": "dmap", "count": 2, "binds": "by 2 of its 2 possible donor atoms", "distances_Å": {"Ba–O": 2.34, "Ba–N": 2.874}, "sum_of_those_bonds'_orders": 0.37, "ligand's_intrinsic_charge_e": -0.94}], "angles_degrees": {"N–Ba–N": [123], "N–Ba–O": [64, 85], "O–Ba–O": [112]}, "centre's_charge_e": {"intrinsic": 1.88, "Bader": 1.55}, "dipole_moment_D": 4.81, "highest_filled_level_eV": -5.68, "orbital_gap_eV": 4.91, "zero_point_energy_kJ_per_mol": 896.6, "entropy_at_298_K_J_per_mol_K": 599, "strongest_harmonic_infrared_bands_[cm⁻¹,km/mol]": [[1180, 182], [2872, 246], [2941, 124], [2969, 391], [3101, 120]], "atoms_Å": "Ba 0.000 0.000 0.000; O 0.509 -1.719 -1.504; C 0.523 -3.070 -1.264; C 1.831 -3.721 -1.701; C 0.302 -3.359 0.225; N -0.836 -2.634 0.791; C -0.863 -2.785 2.235; C -2.088 -3.058 0.198; H -0.283 -3.581 -1.829; H 1.832 -4.803 -1.533; H 1.992 -3.535 -2.764; H 2.669 -3.284 -1.150; H 0.188 -4.444 0.400; H 1.191 -3.030 0.773; H 0.049 -2.363 2.659; H -0.955 -3.839 2.540; H -1.716 -2.240 2.649; H -2.277 -4.133 0.351; H -2.916 -2.506 0.650; H -2.081 -2.862 -0.874; O 1.323 -0.080 1.928; C 2.693 -0.087 2.008; C 3.216 -1.232 2.869; C 3.319 -0.194 0.613; N 2.752 0.754 -0.347; C 3.229 0.462 -1.687; C 3.040 2.125 0.022; H 3.067 0.848 2.473; H 2.911 -2.191 2.441; H 2.790 -1.157 3.870; H 4.307 -1.222 2.954; H 4.416 -0.073 0.665; H 3.117 -1.197 0.223; H 4.327 0.529 -1.760; H 2.908 -0.540 -1.974; H 2.802 1.174 -2.397; H 4.123 2.322 0.076; H 2.614 2.805 -0.720; H 2.604 2.351 0.995"}}, {"species": "H2O", "name": "water", "formula": "H2O", "smiles": "O", "spin": "singlet"}, {"species": "Ba(OH)(dmap)", "name": "(1-dimethylamino-2-propoxo)(hydroxo)barium", "formula": "C5H13BaNO2", "spin": "singlet", "starts_relaxed": {"by the learned potential": 32, "by DFT, until clearly higher": 2}, "in_PBE0-D3(BJ)": {"bonds_to_the_centre": [{"ligand": "OH", "count": 1, "distances_Å": {"Ba–O": 2.267}, "bond_order": 0.34, "relaxed_force_constant_N_per_m": 168, "ligand's_intrinsic_charge_e": -0.97}, {"ligand": "dmap", "count": 1, "binds": "by 2 of its 2 possible donor atoms", "distances_Å": {"Ba–O": 2.323, "Ba–N": 2.857}, "sum_of_those_bonds'_orders": 0.39, "ligand's_intrinsic_charge_e": -0.95}], "angles_degrees": {"N–Ba–O": [64, 90], "O–Ba–O": [118]}, "centre's_charge_e": {"intrinsic": 1.92, "Bader": 1.58}, "dipole_moment_D": 4.66, "highest_filled_level_eV": -5.9, "orbital_gap_eV": 5.06, "zero_point_energy_kJ_per_mol": 479.2, "entropy_at_298_K_J_per_mol_K": 472, "strongest_harmonic_infrared_bands_[cm⁻¹,km/mol]": [[316, 121], [357, 153], [444, 137], [2878, 99], [2973, 175]], "atoms_Å": "Ba 0.000 0.000 0.000; O 0.807 1.820 -1.083; H 1.279 2.475 -1.592; O 1.402 -1.834 0.261; C 2.649 -1.861 0.836; C 3.704 -2.444 -0.095; C 3.080 -0.449 1.252; N 2.038 0.277 1.983; C 2.442 1.655 2.201; C 1.716 -0.372 3.239; H 2.648 -2.493 1.747; H 3.766 -1.846 -1.008; H 3.419 -3.459 -0.376; H 4.694 -2.477 0.371; H 4.009 -0.483 1.847; H 3.291 0.128 0.344; H 3.366 1.726 2.795; H 2.597 2.143 1.238; H 1.655 2.194 2.734; H 2.592 -0.452 3.901; H 0.951 0.203 3.766; H 1.335 -1.377 3.053"}}, {"species": "Hdmap", "name": "1-dimethylamino-2-propanol", "formula": "C5H13NO", "smiles": "C[C@H](O)CN(C)C", "spin": "singlet"}], "run_times": ["search over shapes, conformers and spins, with the learned potential OrbMol-v2, 4 runs (3 to 39 atoms): 13 to 271 s each on 4 vCPUs (AMD EPYC).", "PBE0-D3(BJ) relaxations and vibrations, in the DFT code (39 atoms): 915 s on 16 vCPUs (AMD EPYC).", "single points in four functionals, with PBE0's charges and bond orders, in the DFT code, 2 runs (39 to 42 atoms): 398 to 445 s each on 16 vCPUs (AMD EPYC).", "PBE0-D3(BJ) relaxations and vibrations, in the DFT code (3 atoms): 7 s on 4 vCPUs (AMD EPYC).", "single points in four functionals, with PBE0's charges and bond orders, in the DFT code (3 atoms): 13 s on 4 vCPUs (AMD EPYC).", "PBE0-D3(BJ) relaxations and vibrations, in the DFT code, 2 runs (20 to 22 atoms): 37 to 421 s each on 8 vCPUs (AMD EPYC).", "single points in four functionals, with PBE0's charges and bond orders, in the DFT code, 2 runs (20 to 22 atoms): 79 to 165 s each on 8 vCPUs (AMD EPYC).", "PBE0 single points without and with spin–orbit coupling, in the DFT code, 2 runs (39 to 42 atoms): 39 to 44 s each on 16 vCPUs (AMD EPYC).", "CCSD(T) in a triple-zeta basis, and MP2 in a quadruple-zeta one, in the DFT code, 2 runs (39 to 42 atoms): 169 to 216 s each on one H200.", "PBE0 single points without and with spin–orbit coupling, in the DFT code, 2 runs (3 to 20 atoms): 3 to 7 s each on 4 vCPUs (AMD EPYC).", "CCSD(T) in a triple-zeta basis, and MP2 in a quadruple-zeta one, in the DFT code (3 atoms): 3 s on 4 vCPUs (AMD EPYC).", "PBE0 single points without and with spin–orbit coupling, in the DFT code (22 atoms): 19 s on 8 vCPUs (AMD EPYC).", "CCSD(T) in a triple-zeta basis, and MP2 in a quadruple-zeta one, in the DFT code (22 atoms): 920 s on 32 vCPUs (AMD EPYC).", "CCSD(T) in a triple-zeta basis, and MP2 in a quadruple-zeta one, in the DFT code (20 atoms): 149 s on 16 vCPUs (AMD EPYC).", "search for the saddle point, with the learned potential OrbMol-v2 (42 atoms): 975 s on 4 vCPUs (Intel Xeon).", "PBE0-D3(BJ) saddle search and vibrations, in the DFT code (42 atoms): 702 s on 16 vCPUs (AMD EPYC)."]}